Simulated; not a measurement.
{"formula": "PaIrAl5", "space_group": "P4/mmm", "property": "relaxed structure and formation energy", "method": {"name": "r²SCAN", "program": "dft", "known_error": "On compounds of Pa to Cm in our tests, with or without rVV10, it missed over 50 measured formation enthalpies by 0.07 to 0.08 eV per atom and 147 volumes by 2.2% on average. Its competing phases and elements may have used any of our builds. Put on one zero, their energies agreed within 0.13 meV per atom in nine of ten, but about one magnetic run in fifty ended in another state."}, "notes": ["A learned potential took the relaxation's first steps, and DFT finished it. No distortion of lower symmetry was looked for, except any that an order of spins or orbitals brings, so the crystal may be unstable against one.", "The values with spin–orbit coupling rest on a further run, with no atom moved. All the others leave it out. With Pa to Cm we haven't tested the coupling's effect on the formation energy against measurement, and it can differ much between functionals and between programs.", "The hull is built from a list of measured and predicted phases of these elements, in the same method. Most of those were relaxed by a learned potential and then loosely by DFT, which in a few left the potential's cell as it was.", "In our tests the cohesive energies of 22 transition metals missed by 0.4 eV per atom on average, and a compound carries its elements' errors in proportion.", "In our tests the cohesive energies of Th to Cm missed by up to 1 eV per atom.", "The states at the Fermi level are averaged over about 0.1 eV.", "A label such as Al1 counts that element's sites, in the structure's order.", "Our list of phases has no other structure of this formula, so none was compared.", "Few compounds of Pa have been made, so a missing competing phase is likelier than usual.", "Protactinium has no stable isotope, so this crystal is radioactive.", "DFT can miss strong correlation in the 5f bands of protactinium, so the real states at the Fermi level may be quite different."], "values": {"formation_energy_eV_per_atom": -0.608, "energy_above_hull_meV_per_atom": 0, "cohesive_energy_eV_per_atom": 5.1, "band_gap_eV": 0.0, "states_at_fermi_level_per_eV_per_atom": 0.65, "unenhanced_sommerfeld_coefficient_mJ_per_K2_per_mol_of_atoms": 1.53, "density_g_per_cm3": 7.25, "volume_Å3_per_atom": 18.27, "magnetic_order": "none", "formation_energy_with_spin_orbit_eV_per_atom": -0.616, "band_gap_with_spin_orbit_eV": 0.0, "states_at_fermi_level_with_spin_orbit_per_eV_per_atom": 0.64, "dimensions_of_bonding": 3, "is_polar": false, "nearest_neighbours_Å": {"Ir–Al": 2.54, "Al–Al": 2.69, "Pa–Al": 3.01}, "neighbours": {"Pa": "12 Al (8 at 3.01 and 4 at 3.04 Å) and 2 Ir at 3.46 Å", "Ir": "8 Al at 2.54 Å and 2 Pa at 3.46 Å", "Al1": "8 Al at 3.01 Å and 4 Pa at 3.04 Å [cuboctahedron]", "Al2": "2 Ir at 2.54 Å, 7 Al (1 at 2.69, 2 at 3.01 and 4 at 3.04 Å) and 2 Pa at 3.01 Å"}, "lowest_mixture_of_other_formulas": [{"formula": "PaAl3", "space_group": "P6_3/mmc", "share_of_atoms": 0.381, "formation_energy_eV_per_atom": -0.281, "structure_is_from": "the Materials Project"}, {"formula": "Pa2Ir3Al9", "space_group": "Cmcm", "share_of_atoms": 0.333, "formation_energy_eV_per_atom": -0.78, "structure_is_by_analogy": true}, {"formula": "IrAl3", "space_group": "P6_3/mmc", "share_of_atoms": 0.286, "formation_energy_eV_per_atom": -0.742, "structure_is_from": "the Materials Project"}], "energy_above_that_mixture_meV_per_atom": -29}, "structure": {"cell": {"a": 4.301, "c": 6.914}, "sites": [["Pa", "1a", 0, 0, 0], ["Ir", "1b", 0, 0, 0.5], ["Al", "1c", 0.5, 0.5, 0], ["Al", "4i", 0, 0.5, 0.3054]], "relaxed_in": "r²SCAN", "before_relaxation": {"source": "a calculated one from the Alexandria database", "space_group": "P4/mmm", "cell": {"a": 4.323, "c": 6.94}, "sites": [["Pa", "1a", 0, 0, 0], ["Ir", "1b", 0, 0, 0.5], ["Al", "1c", 0.5, 0.5, 0], ["Al", "4i", 0, 0.5, 0.3045]]}}, "notes_on_the_results": {"notes": ["The formation energy is relative to tetragonal Pa, fcc Ir and fcc Al.", "The relaxed crystal is itself among the listed phases, one from Alexandria.", "No lower state came from starting with parallel or opposed spins."]}, "run_times": {"relaxation_and_ground_state": ["The learned potential PET-MAD, first guess at the structure, which DFT may not use (7 atoms): 12 s on 4 vCPUs (AMD EPYC).", "r²SCAN single point, 9 runs: from 8 s (7 atoms, 256 k-points, light settings) to 35 s (14 atoms, 128 k-points, spin-polarised, light settings) on 4 vCPUs (Intel Xeon), summing to 2.9 min.", "r²SCAN relaxation (7 atoms, 294 k-points, 4 steps): 12 s on 4 vCPUs (Intel Xeon).", "r²SCAN single point with band energies (7 atoms, 384 k-points, bands at 179 k-points): 19 s on 4 vCPUs (Intel Xeon).", "r²SCAN single point with density of states (7 atoms, 245 k-points, 1,960-point k-mesh for the density of states): 10 s on 4 vCPUs (Intel Xeon).", "r²SCAN+SOC single point with density of states (7 atoms, 245 k-points, 1,960-point k-mesh for the density of states): 12 s on 16 vCPUs (Intel Xeon).", "Together these used 18 vCPU-minutes."]}}